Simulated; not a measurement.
{"formula": "CaGaAlSe4", "space_group": "P4/nbm", "property": "phonon spectrum", "method": {"name": "harmonic phonons by finite displacements in r²SCAN+rVV10", "program": "The DFT code for the forces and phonopy 4.13 for the interpolation, with our own scripts for the force constants and sums", "known_error": "In our tests of r²SCAN on insulators without moments, the highest optical frequency at Γ, without any longitudinal shift, was typically 1.3% from the measured one (91 crystals) and the entropy at 298 K 1.2% (62), with nine in ten within about 6 and 4%, but one soft polar mode was 30% too low."}, "notes": ["The force constants are from frozen waves at 6 distinct wavevectors, on a superlattice that is at least 12 Å across.", "The LO–TO splitting is from Born charges and ε∞ found by perturbation theory with r²SCAN.", "The optical frequencies at Γ are without the shift of the longitudinal modes.", "The sums over the modes are given whether or not the crystal survives to each temperature, and leave out anharmonicity and thermal expansion.", "An instability between the calculated wavevectors could be missed, as could a weak one to a uniform strain.", "The Debye temperature is that of a Debye spectrum with the same mean frequency, and can lie far from the usual one, which rests on the sound waves.", "The dispersion's lines are in the reciprocal axes of the conventional cell, and run from Γ up to the wave that doubles the primitive cell. A point with * is interpolated, which is least sure for the lowest branches, and can make a real mode imaginary. At ζ = 0 the longitudinal modes have their shift for that direction.", "The remaining notes are on the crystal's structure and ground state.", "The gap in r²SCAN+rVV10 is typically 20 to 30% too narrow, by our tests."], "structure": {"origin_choice": 2, "cell": {"a": 7.474, "c": 6.202}, "sites": [["Ca", "2a", 0.25, 0.25, 0], ["Ga", "2c", 0.75, 0.25, 0], ["Al", "2d", 0.75, 0.25, 0.5], ["Se", "8m", 0.0757, 0.9243, 0.249]], "relaxed_in": "r²SCAN+rVV10", "starting_structure": "a calculated one, made by putting other elements into a structure from the Materials Project or the Crystallography Open Database and relaxing it with the learned potential PET-OMat"}, "values": {"has_imaginary_modes": false, "highest_frequency_cm-1": 422, "optical_frequencies_at_gamma_cm-1": [65, 72, 81, 81, 82, 93, 93, 100, 105, 105, 106, 107, 113, 113, 114, 114, 124, 143, 143, 145, 145, 168, 170, 175, 192, 214, 215, 232, 232, 241, 241, 254, 256, 326, 326, 355, 355, 380, 395], "highest_longitudinal_frequency_at_gamma_cm-1": 422, "frequencies_at_zone_boundary_cm-1": {"Z": [47, 47, 70, 70, 78, 78, 81, 85, 86, 86, 87, 94, 107, 114, 114, 115, 116, 116, 118, 131, 131, 143, 143, 145, 149, 149, 200, 205, 206, 208, 238, 238, 238, 238, 273, 294, 338, 338, 339, 339, 376, 418], "M": [47, 47, 62, 62, 70, 70, 81, 81, 84, 84, 97, 97, 99, 99, 112, 112, 121, 121, 134, 134, 143, 143, 161, 161, 166, 166, 188, 188, 216, 216, 231, 231, 238, 238, 255, 255, 328, 328, 351, 351, 387, 387], "X": [49, 49, 50, 50, 68, 68, 81, 81, 96, 96, 101, 101, 103, 103, 104, 104, 116, 116, 128, 128, 137, 137, 161, 161, 169, 169, 185, 185, 214, 214, 236, 236, 237, 237, 254, 254, 339, 339, 355, 355, 386, 386], "A": [58, 58, 76, 76, 78, 78, 80, 80, 83, 83, 99, 99, 102, 102, 114, 114, 122, 122, 127, 127, 138, 138, 141, 141, 154, 154, 203, 203, 206, 206, 234, 234, 238, 238, 279, 279, 337, 337, 342, 342, 388, 388], "R": [61, 61, 68, 68, 73, 73, 87, 87, 94, 94, 96, 96, 103, 103, 110, 110, 117, 117, 124, 124, 135, 135, 147, 147, 152, 152, 202, 202, 205, 205, 238, 238, 238, 238, 279, 279, 339, 339, 340, 340, 390, 390]}, "dispersion_cm-1": {"(ζ, 0, 0)": {"ζ = 0": [0, 0, 0, 65, 72, 81, 81, 82, 93, 95, 100, 105, 105, 106, 107, 113, 113, 114, 116, 124, 143, 143, 145, 168, 170, 175, 180, 192, 214, 215, 232, 233, 241, 241, 254, 256, 326, 354, 355, 355, 380, 395], "ζ = 1/4*": [26, 27, 38, 62, 69, 77, 80, 81, 97, 98, 100, 101, 103, 104, 105, 111, 116, 119, 119, 122, 141, 142, 148, 169, 170, 174, 178, 191, 214, 215, 233, 234, 239, 240, 254, 255, 330, 350, 354, 355, 382, 392], "ζ = 1/2": [49, 49, 50, 50, 68, 68, 81, 81, 96, 96, 101, 101, 103, 103, 104, 104, 116, 116, 128, 128, 137, 137, 161, 161, 169, 169, 185, 185, 214, 214, 236, 236, 237, 237, 254, 254, 339, 339, 355, 355, 386, 386]}, "(ζ, ζ, 0)": {"ζ = 0": [0, 0, 0, 65, 72, 81, 81, 82, 93, 95, 100, 105, 105, 106, 107, 113, 113, 114, 116, 124, 143, 143, 145, 168, 170, 175, 180, 192, 214, 215, 232, 233, 241, 241, 254, 256, 326, 354, 355, 355, 380, 395], "ζ = 1/4*": [22, 36, 59, 65, 69, 70, 75, 84, 88, 96, 97, 102, 103, 105, 107, 111, 116, 119, 122, 125, 143, 145, 150, 168, 168, 171, 181, 190, 214, 215, 231, 236, 237, 239, 254, 255, 328, 344, 354, 354, 383, 390], "ζ = 1/2": [47, 47, 62, 62, 70, 70, 81, 81, 84, 84, 97, 97, 99, 99, 112, 112, 121, 121, 134, 134, 143, 143, 161, 161, 166, 166, 188, 188, 216, 216, 231, 231, 238, 238, 255, 255, 328, 328, 351, 351, 387, 387]}, "(0, 0, ζ)": {"ζ = 0": [0, 0, 0, 65, 72, 81, 81, 82, 93, 93, 100, 105, 105, 106, 113, 113, 114, 114, 114, 124, 143, 143, 145, 145, 168, 171, 175, 192, 214, 215, 232, 232, 241, 241, 256, 292, 326, 326, 355, 355, 380, 422], "ζ = 1/4*": [31, 31, 67, 72, 75, 75, 77, 82, 82, 85, 96, 99, 99, 109, 111, 111, 116, 122, 126, 126, 138, 138, 139, 150, 150, 163, 194, 194, 211, 213, 234, 234, 240, 240, 265, 293, 330, 330, 348, 348, 378, 420], "ζ = 1/2": [47, 47, 70, 70, 78, 78, 81, 85, 86, 86, 87, 94, 107, 114, 114, 115, 116, 116, 118, 131, 131, 143, 143, 145, 149, 149, 200, 205, 206, 208, 238, 238, 238, 238, 273, 294, 338, 338, 339, 339, 376, 418]}}, "density_of_states": {"bin_width_cm-1": 25, "percent_of_modes": [0, 2, 9, 18, 15, 12, 6, 4, 6, 10, 3, 2, 0, 8, 1, 4, 1]}, "mean_frequency_cm-1": 171, "mean_frequency_by_element_cm-1": {"Ca": 127, "Ga": 186, "Al": 304, "Se": 144}, "debye_temperature_of_the_mean_frequency_K": 327, "widest_gap_cm-1": 32, "branch_groups": [{"branches": 30, "range_cm-1": [0, 216], "kinetic_energy_percent": {"Se": 68, "Ca": 20}}, {"branches": 4, "range_cm-1": [231, 241], "kinetic_energy_percent": {"Ga": 47, "Se": 43}}, {"branches": 2, "range_cm-1": [254, 294], "kinetic_energy_percent": {"Ga": 59, "Se": 35}}, {"branches": 4, "range_cm-1": [326, 355], "kinetic_energy_percent": {"Al": 70, "Se": 23}}, {"branches": 2, "range_cm-1": [376, 422], "kinetic_energy_percent": {"Al": 83, "Se": 13}}], "zero_point_energy_meV_per_atom": 31.7, "vibrational_free_energy_meV_per_atom": {"50 K": 31, "100 K": 27, "200 K": 6, "298 K": -25, "600 K": -163, "1000 K": -405}, "vibrational_entropy_J_per_K_mol_atoms": {"50 K": 4.3, "100 K": 12.6, "200 K": 25.8, "298 K": 34.8, "600 K": 51.6, "1000 K": 64.2}, "isochoric_heat_capacity_J_per_K_mol_atoms": {"50 K": 8.3, "100 K": 15.8, "200 K": 21.5, "298 K": 23.2, "600 K": 24.5, "1000 K": 24.8}, "isochoric_specific_heat_at_298_K_J_per_g_K": 0.359, "mean_on_site_force_constant_N_per_m": {"Ca": 42, "Ga": 176, "Al": 164, "Se": 123}, "rms_displacement_along_one_axis_at_298_K_Å": {"Ca": 0.131, "Ga": 0.1, "Al": 0.103, "Se": 0.104}, "rms_displacement_along_one_axis_at_0_K_Å": {"Ca": 0.061, "Ga": 0.043, "Al": 0.053, "Se": 0.044}, "rms_displacement_by_axis_at_298_K_Å": {"Ca": {"c": 0.146, "perpendicular to c": 0.122}, "Ga": {"c": 0.084, "perpendicular to c": 0.107}, "Al": {"c": 0.081, "perpendicular to c": 0.112}, "Se": {"c": 0.095, "perpendicular to c": 0.108}}}, "ground_state": {"method": "r²SCAN+rVV10", "program": "dft", "energy_above_hull_meV_per_atom": 13, "magnetic_order": "none"}, "notes_on_the_results": {"notes": ["The zone's boundary is listed only where a wave doubles the cell. The softest mode there has 63% of its kinetic energy on Se, 22% on Ga and 15% on Ca, and moves the atoms mostly perpendicular to c."]}, "run_times": {"this_property": ["r²SCAN+rVV10 single point (14 atoms, 64 k-points): 19 s on 4 vCPUs (AMD EPYC).", "r²SCAN+rVV10 single point, 35 runs: from 10 s (14 atoms, 64 k-points) to 30 s (28 atoms, 32 k-points) on 16 vCPUs (AMD EPYC), summing to 12 min.", "r²SCAN DFPT permittivity and Born charges with their ground state (14 atoms, 48 k-points, further k-points of its own for the field's response): 34 s on 16 vCPUs (AMD EPYC).", "phonopy, phonon spectrum and thermal properties from given force constants (14 atoms): 2 s on 4 vCPUs (AMD EPYC).", "phonopy, phonon density of states from given force constants (14 atoms): 2 s on 4 vCPUs (AMD EPYC).", "phonopy, phonon dispersion from given force constants (14 atoms): 1 s on 4 vCPUs (AMD EPYC).", "Together these used 3.4 vCPU-hours."]}}